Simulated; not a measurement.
{"formula": "CoSi", "space_group": "Pm-3m", "property": "shifts of the vibrations at Γ with pressure", "method": {"name": "harmonic modes at Γ, from force constants by displacements in r²SCAN, in cells with 2% less and more volume, with the shape and atoms relaxed, in the same magnetic order", "program": "The DFT code, with our own scripts for the modes and their slopes", "known_error": "In our only test on a metal, Sb, the slope was nearly twice the measured one, while in 14 insulators without moments, half of 62 measured slopes, all under 10 cm⁻¹ per GPa, were met within 0.4."}, "notes": ["A Grüneisen parameter is −d ln ν/d ln V, and a slope is that times the frequency over the bulk modulus, both at zero pressure and 0 K.", "In our tests on 20 non-magnetic metals in r²SCAN, 1.5 times the k-points along each axis changed the highest line's Grüneisen parameter by 3% or less in 18, and by 10 and 14% in the other two.", "In our tests, two codes' Grüneisen parameters differed by up to 0.15 for lines above 170 cm⁻¹, and mostly by up to 0.4 for those from 90 to 150, and none under 90 was compared.", "The k-points can move a metal's low modes far: in our tests a denser mesh raised one by half in one metal, and made a large imaginary one real in another.", "The remaining notes are on the crystal's structure and ground state.", "A real form can lie above another if it is made at high pressure or temperature. DFT can also misrank two forms, as r²SCAN puts rutile above anatase, and hcp Co above bcc.", "r²SCAN puts the magnetic metals Cr, Fe and Co too low in energy beside many of their compounds, so one that has been made can seem unstable, most of all where that element is among its competing phases.", "r²SCAN can give a metal moments that are too large, or that the real one lacks, and can choose the wrong order."], "caution": "Some of these results are doubtful; see the notes after them.", "values": {"highest_mode_slope_cm-1_per_GPa": 3.3, "highest_mode_gruneisen_parameter": 2.51, "least_gruneisen_parameter_of_modes_from_50_cm-1": 2.51, "modes": [{"frequency_cm-1": 291, "symmetry": "T1u", "allowed_in": "infrared", "gruneisen_parameter": 2.51, "slope_cm-1_per_GPa": 3.3, "kinetic_energy_and_motion": "Si 68%, Co 32%"}], "bulk_modulus_GPa": 222}, "measured": ["Measured on CoSi (P213): bulk modulus 207 GPa."], "structure": {"cell": {"a": 2.763}, "sites": [["Co", "1a", 0, 0, 0], ["Si", "1b", 0.5, 0.5, 0.5]], "relaxed_in": "r²SCAN", "starting_structure": "a calculated one from the Materials Project"}, "ground_state": {"method": "r²SCAN", "program": "dft", "energy_above_hull_meV_per_atom": 154, "magnetic_order": "ferromagnetic"}, "notes_on_the_results": {"notes": ["If it's really a metal, free electrons largely hide the infrared lines.", "A separate calculation of its harmonic spectrum, by frozen waves, found no imaginary mode at its own wavevectors.", "The remaining notes are on the crystal's structure and ground state.", "The crystal lies 154 meV per atom above another structure of this formula, a measured one (COD 1010036) in space group P2_13."]}, "run_times": {"this_property": ["r²SCAN relaxation in a fixed cell, 3 runs (2 atoms, 9,826 k-points, spin-polarised, 1 step): 12 to 13 s each on 4 vCPUs (AMD EPYC), summing to 37 s.", "r²SCAN finite-difference Γ-point phonons with their ground state, 3 runs (2 atoms, 9,826 k-points, spin-polarised): 15 to 25 s each on 16 vCPUs (AMD EPYC), summing to 62 s.", "Together these used 19 vCPU-minutes."]}}